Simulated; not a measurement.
{"material": "amorphous Ga₂₅As₂₄Ge₂₀Se₃₁", "family": "selector and phase-change alloys", "design": {"base": "Se", "second": "Ge", "second_percent": 20, "third": "Ga", "third_percent": 25, "fourth": "As", "fourth_percent": 24}, "nominal_atomic_percent": {"As": 24.0, "Ga": 25.0, "Ge": 20.0, "Se": 31.0}, "method": "One cell of this glass, which learned potentials quenched from the melt and DFT then relaxed. One cell's values scatter about the glass's. The melts were cooled under a load, which was chosen to bring six trial glasses near their measured densities. So fast a quench leaves more disorder than a real glass has, and the composition may really crystallise or unmix. VASP then calculated the cells in r²SCAN+rVV10 at one k-point, without spin. A cell counts as relaxed if no force is over 0.15 eV/Å. A learned potential proposes how the ions follow a strain or a field, and directions in which it slides are pinned. That can leave one cell's modulus a fifth too high. The moduli are Voigt's averages, an upper bound. Neighbours are counted within 0.4 Å of the sum of their covalent radii but not across four-membered rings, and their means are over the atoms. The mean bond length averages each kind of bond's median. The formation energy is from the elements' crystals and molecules, whose runs had their own cutoff and k-meshes, with no correction. The electrons' responses are plain r²SCAN's. The spectrum is of independent electrons on a finer mesh, with the empty bands raised by HSE06's shift. Tauc's line is fitted where α is 100,000 to 400,000 per cm. The index is at 1550 nm, from that spectrum alone. The index leaves out the defects' absorption, below the Tauc gap or under 0.25 eV in r²SCAN. A nearly gapless cell's index can be a fifth from the others'.", "check_against_measurements": {"summary": "Against measurements on chalcogenide films and glasses, this method's mean error, and its root-mean-square error in a change, were: density 3% low and 4% (32 cases, and 1 with no value); Young's modulus 14% low and 20% (32 cases); index 7% high and 11% (18 cases); dielectric constant κ 4% high and 24% (8 cases, and 2 with no value); Tauc gap 22% low and 29% (27 cases). Over amorphous materials of all sorts, they were 1% high and 2% for 50 bond lengths, and 1% high and 13% for 53 coordination numbers. Between like materials the Tauc gap did no better than predicting no change. There were too few cases to judge dielectric constant κ. No formation energy or thermal conductivity was compared.", "properties": {"density": {"bar": "met", "least_change_taken_as_resolved": "10%"}, "Young's modulus": {"bar": "missed, with an error in a change of 20%, against a bar of 13% and 44% for predicting no change", "least_change_taken_as_resolved": "22%"}, "refractive index": {"bar": "missed, with an error in a change of 11%, against a bar of 3.5% and 22% for predicting no change", "least_change_taken_as_resolved": "13%"}, "mean bond length": {"bar": "missed, with an error in a change of 2.7% among films, against a bar of 2% and 22% for predicting no change", "least_change_taken_as_resolved": "4%"}, "mean coordination number": {"bar": "missed, with an error in a change of 13% (15% among films), against a bar of 10% and 69% for predicting no change", "least_change_taken_as_resolved": "17%"}}, "failed": {"Tauc gap, between like materials": "an error in a change of 29%, against a bar of 9% and 24% for predicting no change"}}, "atoms_in_the_cell": {"As": 24, "Ga": 26, "Ge": 20, "Se": 31}, "density_g_per_cm3": 4.884, "youngs_modulus_gpa": 48.967, "mean_coordination": 3.406, "mean_bond_length_angstrom": 2.465, "formation_energy_ev_per_atom": -0.226, "static_dielectric_constant": 15.272, "refractive_index": 3.475, "tauc_gap_ev": 0.952, "bulk_modulus_gpa": 32.617, "shear_modulus_gpa": 19.59, "electronic_dielectric_constant": 10.605, "hse06_gap_between_levels_at_gamma_ev": 0.945, "failures": [], "structure_from_the_learned_potential": {"cubic_cell_side_angstrom": 13.739, "positions_angstrom": {"As": [[7.308, 13.12, 7.188], [6.342, 1.534, 12.887], [8.341, 6.687, 12.771], [10.733, 0.995, 2.75], [4.096, 12.156, 4.73], [12.79, 6.706, 5.128], [9.219, 12.981, 3.59], [10.691, 5.575, 5.071], [7.867, 4.126, 1.952], [1.688, 7.2, 2.629], [8.333, 10.359, 10.307], [3.441, 5.163, 9.751], [3.81, 11.754, 7.132], [7.17, 0.284, 1.027], [12.492, 5.201, 13.066], [5.357, 1.54, 9.375], [5.898, 5.269, 10.152], [10.825, 9.202, 12.746], [12.915, 9.995, 2.306], [9.297, 6.64, 3.345], [10.296, 12.354, 5.724], [11.533, 7.754, 10.939], [3.889, 3.833, 1.566], [0.841, 8.776, 0.976]], "Ga": [[3.23, 2.686, 9.74], [11.822, 11.355, 12.102], [11.911, 9.292, 9.048], [11.727, 3.052, 12.184], [12.966, 4.693, 9.364], [3.841, 6.304, 1.724], [1.67, 8.637, 4.714], [1.896, 13.12, 4.375], [2.511, 3.968, 13.328], [11.134, 8.672, 1.467], [4.167, 1.879, 5.745], [7.587, 0.456, 4.987], [3.635, 12.152, 11.322], [8.532, 12.366, 13.604], [8.865, 1.976, 1.453], [0.346, 11.487, 8.708], [0.721, 2.314, 6.667], [2.881, 5.49, 7.318], [0.512, 1.087, 11.421], [10.871, 10.011, 5.351], [9.712, 6.462, 7.096], [6.304, 9.602, 9.21], [9.306, 6.604, 10.45], [13.287, 5.923, 2.924], [1.854, 11.045, 0.875], [4.97, 8.395, 4.703]], "Ge": [[2.4, 6.013, 11.869], [0.258, 3.617, 0.432], [5.184, 9.479, 12.505], [8.095, 2.233, 11.263], [5.599, 13.612, 11.142], [6.15, 10.932, 7.138], [10.733, 2.783, 4.577], [7.845, 12.527, 11.27], [13.661, 6.207, 11.209], [13.013, 9.118, 4.601], [8.328, 9.134, 12.433], [12.398, 13.394, 4.924], [6.025, 5.87, 12.541], [7.229, 3.276, 9.107], [5.007, 0.203, 7.341], [6.764, 3.822, 4.236], [1.304, 12.609, 10.69], [7.166, 7.192, 9.122], [4.077, 7.325, 13.184], [5.985, 3.89, 0.377]], "Se": [[4.611, 4.099, 6.551], [3.212, 7.811, 6.462], [13.002, 1.451, 13.554], [10.095, 8.878, 7.443], [0.53, 4.702, 7.207], [6.833, 9.736, 5.242], [9.528, 9.105, 3.399], [10.469, 4.953, 8.908], [7.766, 10.234, 0.7], [11.635, 11.654, 9.624], [0.391, 12.159, 6.19], [5.714, 6.88, 3.095], [2.727, 1.949, 12.004], [4.087, 9.899, 10.28], [12.088, 1.696, 6.459], [1.996, 1.861, 4.654], [7.365, 6.273, 6.937], [13.437, 3.568, 2.738], [9.473, 3.262, 12.925], [11.027, 6.229, 1.637], [4.082, 11.426, 13.661], [1.843, 1.212, 8.446], [1.118, 12.977, 2.107], [10.892, 12.743, 0.03], [0.414, 9.132, 8.332], [9.274, 0.422, 10.27], [3.397, 10.078, 3.689], [12.572, 2.337, 10.037], [8.594, 2.629, 5.763], [5.672, 1.544, 3.831], [0.481, 11.01, 12.341]]}}, "structure_relaxed_by_dft": {"cubic_cell_side_angstrom": 13.669, "positions_angstrom": {"As": [[7.267, 13.058, 7.208], [6.325, 1.557, 12.864], [8.456, 6.566, 12.643], [10.762, 1.111, 2.818], [4.041, 12.089, 4.79], [12.461, 6.461, 5.02], [9.193, 13.031, 3.607], [10.318, 5.418, 4.794], [7.797, 3.935, 2.141], [1.636, 7.078, 2.654], [8.498, 10.353, 10.086], [3.434, 5.286, 9.704], [3.747, 11.657, 7.204], [7.161, 0.277, 1.09], [12.468, 5.2, 12.896], [5.319, 1.632, 9.321], [5.864, 5.265, 10.107], [10.946, 9.133, 12.732], [12.89, 9.824, 2.301], [8.9, 6.197, 2.827], [10.202, 12.249, 5.747], [11.503, 7.723, 10.816], [3.885, 3.757, 1.539], [0.921, 8.655, 0.937]], "Ga": [[3.204, 2.8, 9.632], [11.789, 11.322, 12.0], [11.877, 9.243, 8.91], [11.752, 3.004, 12.085], [12.981, 4.741, 9.206], [3.787, 6.184, 1.873], [1.605, 8.54, 4.735], [1.826, 13.033, 4.462], [2.529, 4.102, 13.206], [11.024, 8.56, 1.608], [4.054, 1.827, 5.749], [7.482, 0.466, 4.988], [3.687, 12.204, 11.363], [8.403, 12.41, 13.365], [8.947, 1.904, 1.388], [0.444, 11.39, 8.704], [0.667, 2.402, 6.587], [2.952, 5.552, 7.272], [0.586, 1.105, 11.296], [10.684, 9.958, 5.092], [9.587, 6.347, 6.95], [6.444, 9.525, 9.158], [9.323, 6.467, 10.292], [13.135, 5.799, 2.846], [1.803, 10.967, 1.067], [4.979, 8.405, 4.727]], "Ge": [[2.451, 6.201, 11.798], [0.293, 3.589, 0.368], [5.003, 9.562, 12.932], [8.082, 2.272, 11.257], [5.629, 13.621, 11.041], [6.095, 10.882, 7.165], [10.514, 2.823, 4.644], [7.841, 12.505, 11.024], [13.62, 6.24, 11.072], [12.859, 8.933, 4.612], [8.56, 9.0, 12.143], [12.29, 13.356, 4.977], [6.111, 5.889, 12.465], [7.259, 3.29, 9.058], [4.966, 0.197, 7.334], [6.595, 3.858, 4.42], [1.375, 12.539, 10.667], [7.162, 7.146, 9.062], [4.16, 7.252, 13.311], [5.994, 3.944, 0.385]], "Se": [[4.612, 3.993, 6.666], [3.253, 7.863, 6.484], [13.027, 1.369, 13.42], [10.067, 8.737, 7.283], [0.617, 4.815, 7.077], [6.824, 9.754, 5.224], [9.302, 9.116, 3.207], [10.448, 4.841, 8.726], [7.246, 9.994, 0.25], [11.656, 11.63, 9.515], [0.334, 12.133, 6.274], [5.669, 6.738, 3.225], [2.758, 2.056, 11.918], [4.404, 9.866, 10.595], [11.939, 1.858, 6.474], [1.925, 1.87, 4.598], [7.228, 6.235, 6.873], [13.324, 3.457, 2.632], [9.529, 3.22, 12.94], [10.937, 6.099, 1.451], [4.026, 11.603, 0.142], [1.844, 1.289, 8.331], [1.05, 12.925, 2.19], [10.733, 12.432, 0.176], [0.506, 9.008, 8.385], [9.34, 0.524, 10.209], [3.327, 10.026, 3.693], [12.587, 2.372, 9.92], [8.463, 2.616, 5.884], [5.572, 1.579, 3.826], [0.509, 11.003, 12.353]]}}, "run_times": ["melt and quench on a learned NEP in LAMMPS, and an anneal on PET-MAD-S 1.6, 6 runs (99 to 101 atoms): 1,168 to 1,708 s each on 4 vCPUs (AMD EPYC).", "r²SCAN+rVV10 relaxation in VASP, 6 runs (99 to 101 atoms): 306 to 936 s each on 16 vCPUs (AMD EPYC, Intel Xeon).", "r²SCAN response to a field in VASP, with no result: 5,063 s on 16 vCPUs (AMD EPYC).", "r²SCAN+rVV10 elastic constants in VASP, 6 runs (99 to 101 atoms): 746 to 939 s each on 16 vCPUs (AMD EPYC).", "HSE06 levels in VASP, 4 runs (99 to 101 atoms): 155 to 285 s each on 16 vCPUs (AMD EPYC).", "r²SCAN optical spectrum in VASP, 4 runs (99 to 101 atoms): 325 to 504 s each on 16 vCPUs (AMD EPYC).", "r²SCAN response to a field in VASP, 3 runs (99 to 101 atoms): 1,514 to 2,181 s each on 16 vCPUs (AMD EPYC).", "r²SCAN+rVV10 force constants in VASP, 3 runs (99 to 101 atoms): 582 to 808 s each on 16 vCPUs (AMD EPYC)."]}